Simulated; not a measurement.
{"formula": "Sr2Pd3O8", "space_group": "R-3m", "property": "Seebeck coefficient against doping and temperature", "of": {"carriers": "holes"}, "method": {"name": "Boltzmann equation at a constant relaxation time, on HSE06's bands with spin–orbit coupling, as our own script fitted them to its levels and r²SCAN's", "program": "The DFT code and BoltzTraP2 26.3.1", "known_error": "In our tests on 16 doped crystals with gaps under 1 eV in r²SCAN, it missed 66 measured coefficients by 20 μV/K in the median, and nine in ten by under 70."}, "notes": ["BoltzTraP2 interpolated the bands from 134 k-points that symmetry leaves distinct, and misses further points near the edges by about 1 meV.", "Each mass is that of one parabolic band with as many holes and the same conductivity or Seebeck coefficient.", "The values without an axis are for grains of all orientations side by side.", "While one sign of carrier conducts, the coefficient depends on how the relaxation time changes with energy, and not on its length. The second set of values has scattering in proportion to the density of states, which in doped crystals missed measurements by more, nearly always falling short, and sometimes had the wrong sign.", "Doping only moves the Fermi level in the static crystal's bands, which is crude at 10²¹ per cm³. Phonon drag and polarons are left out, and whether the crystal can be so doped or so heated isn't calculated."], "caution": "Some of these results are doubtful; see the notes after them.", "values": {"net_doping_per_cm3": [1e+18, 1e+19, 1e+20, 1e+21], "seebeck_coefficient_microvolt_per_K": {"300 K": [642, 444, 250, 86], "600 K": [727, 529, 332, 146], "900 K": [784, 585, 388, 198]}, "seebeck_coefficient_with_scattering_by_density_of_states_microvolt_per_K": {"300 K": [585, 387, 196, 33], "600 K": [669, 471, 274, 87], "900 K": [725, 527, 329, 139]}, "seebeck_coefficient_by_axis_microvolt_per_K": {"a": {"300 K": [642, 444, 250, 94], "600 K": [741, 542, 346, 166], "900 K": [809, 611, 414, 227]}, "c": {"300 K": [642, 444, 250, 82], "600 K": [719, 521, 324, 133], "900 K": [765, 567, 369, 175]}}, "conductivity_over_relaxation_time_1e18_per_ohm_m_s": {"300 K": [0.0098, 0.098, 0.97, 8.1], "600 K": [0.0071, 0.071, 0.7, 5.8], "900 K": [0.005, 0.05, 0.49, 4.3]}, "conductivity_over_relaxation_time_by_axis_1e18_per_ohm_m_s": {"a": {"300 K": [0.0054, 0.054, 0.53, 4.4], "600 K": [0.0041, 0.041, 0.4, 3.5], "900 K": [0.0031, 0.031, 0.31, 2.8]}, "c": {"300 K": [0.019, 0.19, 1.8, 15], "600 K": [0.013, 0.13, 1.3, 10], "900 K": [0.0088, 0.087, 0.86, 7.3]}}, "fermi_level_below_the_valence_band_top_eV": {"300 K": [-0.13, -0.07, 0.0, 0.1], "600 K": [-0.32, -0.2, -0.08, 0.06], "900 K": [-0.55, -0.37, -0.19, 0.01]}, "conductivity_mass_in_electron_masses": {"300 K": [2.9, 2.9, 2.9, 3.5], "600 K": [4.0, 4.0, 4.0, 4.9], "900 K": [5.6, 5.6, 5.7, 6.5]}, "seebeck_mass_in_electron_masses": {"300 K": [3.2, 3.2, 3.1, 3.0], "600 K": [3.1, 3.1, 3.1, 2.9], "900 K": [3.2, 3.2, 3.2, 3.1]}, "highest_power_factor_over_relaxation_time_1e10_W_per_m_K2_s": {"300 K": 7.6, "600 K": 13, "900 K": 17}, "doping_at_that_power_factor_per_cm3": {"300 K": 4e+20, "600 K": 7e+20, "900 K": 1e+21}, "seebeck_coefficient_at_that_power_factor_microvolt_per_K": {"300 K": 152, "600 K": 178, "900 K": 198}, "gap_of_these_bands_eV": 2.35}, "structure": {"cell": {"a": 6.221, "c": 16.266}, "sites": [["Sr", "6c", 0, 0, 0.3543], ["Pd", "9d", 0.5, 0, 0.5], ["O", "6c", 0, 0, 0.1065], ["O", "18h", 0.1481, 0.8519, 0.2323]], "relaxed_in": "r²SCAN", "starting_structure": "a calculated one, made by putting other elements into a structure from the Materials Project or the Crystallography Open Database and relaxing it with the learned potential PET-OMat"}, "ground_state": {"method": "r²SCAN", "program": "dft", "energy_above_hull_meV_per_atom": 20, "magnetic_order": "none"}, "notes_on_the_results": {"notes": ["The bands are r²SCAN's, corrected by a fit to HSE06's own levels at 35 k-points. Near the edges the fit misses a point that is left out of it by about 6 meV, on average.", "The bands have a gap of 2.35 eV, against a gap of 0.82 eV in r²SCAN with spin–orbit coupling.", "Within 0.3 eV of their top, the valence bands have maxima at Γ (one valley) and at the zone-boundary point k = (0, 0, 1.5) (one valley, shared by 2 bands, 0.21 eV lower). Here k is in the reciprocal axes of the conventional cell. Valleys with a barrier of under 15 meV between them count as one.", "The highest power factor is sought among the dopings of 10¹⁷ to 10²¹ per cm³ that give the coefficient the carriers' own sign, and leave the Fermi level within 0.5 eV of the gap. At 900 K it is still rising at one of those limits.", "The remaining notes are on the crystal's structure and ground state.", "The crystal lies 20 meV per atom above another structure of this formula, one from Alexandria in space group C2/m.", "In our tests on compounds of Rh, Ir, Pd, Pt or Au with oxygen or a halogen, so narrow a gap in r²SCAN was typically 45 to 65% narrower than HSE06's, which may itself be too wide."]}, "run_times": {"this_property": ["r²SCAN+SOC single point with band energies, 4 runs (13 atoms, 100 k-points): from 9 s (bands at 5 k-points) to 21 s (bands at 69 k-points) on 16 vCPUs (AMD EPYC), summing to 61 s.", "Gaussian-process model of a hybrid's correction to the bands, 3 runs: 1 to 2 s each on 4 vCPUs (AMD EPYC), summing to 5 s.", "HSE06+SOC single point with band energies, 2 runs (13 atoms, 25 k-points, light settings): 79 s (bands at 12 k-points) and 2.3 min (bands at 18 k-points) on 16 vCPUs (AMD EPYC).", "BoltzTraP2, band interpolation and Boltzmann transport (13 atoms, 12 bands, 134 irreducible k-points): 6 s on 4 vCPUs (AMD EPYC).", "BoltzTraP2, band interpolation and search for valleys (13 atoms, 12 bands, 134 irreducible k-points): 3 s on 4 vCPUs (AMD EPYC).", "Together these used 75 vCPU-minutes."]}}